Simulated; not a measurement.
{"formula": "Ca3Ag8Zn", "space_group": "R3m", "property": "optical response and colour of a metal", "method": {"name": "r²SCAN", "program": "dft", "known_error": "In our tests on 21 metals, its reflectance near 633 nm missed the measured one by 4 percentage points in the median, but by 19 to 28 in copper, TiN and AuAl₂, and in an earlier test by 38 in VN."}, "notes": ["The spectrum is that of independent particles, without local fields or spin–orbit coupling. The free electrons' damping isn't calculated, but taken as 0.1 eV. The transitions between bands are smeared by 0.1 eV, and their lifetimes, which would smooth peaks and dips, are left out.", "A reflectance is a flat surface's at normal incidence, and the colour is that of its mirror reflection in daylight. They and ε are means over polarisations. The film is free-standing and has that mean ε, and the sunlight is AM1.5G. The sphere is far smaller than the wavelength, and a value for a range is a mean over photon energy.", "r²SCAN puts the filled d bands of Ag too high, so any transitions from them begin too low, in a true metal by some tenths of an eV.", "The lowest plasmon is taken as the first energy at which ε₁ rises through zero with an ε₂ under 2, or under 5 if that zero is sharp. The strongest peak of energy loss can lie far higher. Over 8 eV ε₁ often grazes zero, so the plasmon can be many eV wide, and another zero could have counted. Its energy hasn't been tested against measurement."], "structure": {"cell": {"a": 5.626, "c": 27.561}, "sites": [["Ca", "3a", 0, 0, 0], ["Ca", "3a", 0, 0, 0.1303], ["Ca", "3a", 0, 0, 0.5203], ["Ag", "3a", 0, 0, 0.3192], ["Ag", "3a", 0, 0, 0.8198], ["Ag", "9b", 0.1667, 0.8333, 0.4022], ["Ag", "9b", 0.1679, 0.8321, 0.9034], ["Zn", "3a", 0, 0, 0.6453]], "relaxed_in": "r²SCAN", "starting_structure": "a calculated one from the Alexandria database"}, "values": {"unscreened_plasma_energy_of_free_electrons_eV": 4.52, "least_unscreened_plasma_energy_over_polarisations_eV": 4.06, "polarisation_of_plasmon_and_onset": "along c", "lowest_plasmon_eV": 9.12, "interband_onset_eV": null, "reflectance_percent": {"450 nm": 63, "550 nm": 73, "633 nm": 79, "650 nm": 80}, "permittivity_at_633_nm": {"ε1": -13, "ε2": 6.8}, "interband_ε2": {"0.5 eV": 128, "0.75 eV": 48, "1 eV": 26, "1.25 eV": 16, "1.5 eV": 10, "2 eV": 6.3, "3 eV": 4.1, "5 eV": 3.5}, "plasmonic_quality_−ε1/ε2_at_633_nm": 1.9, "colour_CIELAB": {"L*": 88, "a*": 1, "b*": 9, "C*": 9}, "sunlight_absorbed_by_an_opaque_piece_percent": 22, "daylight_through_a_10_nm_film_percent": 47, "width_of_hyperbolic_range_eV": 0.0, "absorption_of_a_small_sphere_in_water_um2_per_um3": {"400 to 700 nm": 38, "700 to 1350 nm": 2.8}, "mean_interband_ε2_from_800_to_2500_nm": 37}, "ground_state": {"method": "r²SCAN", "program": "dft", "energy_above_hull_meV_per_atom": 66, "magnetic_order": "none"}, "notes_on_the_results": {"notes": ["The free electrons' plasma energy is 4.52 eV (4.1 across c and 5.3 along c). The plasmon is given for light polarised along c, where the crystal conducts best. That polarisation's ε₁ first rises through zero at 4.18 eV, but with an ε₂ of 3.2 that is too damped to count as a plasmon. With such a loss a zero counts only if its width is under a fifth of its energy, and this one's width is 1.69 eV. The lowest zero that is sharp, or has little loss, is the plasmon at 9.12 eV.", "Up to 8 eV, the mean ε₂ of the transitions between bands has a local peak of 4.0 at 4.5 eV. For light polarised along c, the ε₂ of the transitions between bands is already over 1 at 0.3 eV, the lowest energy that is looked at, so no onset is given. A clear window, in which it stays under 1 just above the plasmon, is looked for only where the plasmon lies under 5 eV.", "At 633 nm, depending on the polarisation, it reflects 78% across c and 81% along c, a contrast of 3 points.", "Between 0.5 and 5 eV, a small sphere of it in water absorbs with its most prominent peak at 3.88 eV, where its cross-section for each volume is 93 μm² per μm³ and ε is −1.5 + 3.1i. The sphere's plasmon needs ε₁ near −3.5 and a small ε₂.", "From 4.19 eV to 4.47 eV, ε₁ is negative for one polarisation and positive for another, and that is the widest of several such stretches. But to count as hyperbolic it has to be larger in size than ε₂ in both, and no such range is 0.05 eV wide. Within that stretch it comes nearest at 4.32 eV, where ε is −0.38 + 3.5i across c and 0.37 + 3.8i along c."]}, "run_times": {"this_property": ["r²SCAN single point with independent-particle optics (12 atoms, 256 k-points, 186 bands, k·p interpolation between the k-points): 3.0 min on 4 vCPUs (Intel Xeon)."]}}